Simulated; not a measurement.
{"formula": "MgMnSnS4", "space_group": "Imma", "property": "electric field gradients and quadrupole couplings", "method": {"name": "r²SCAN", "program": "dft", "known_error": "In our tests on 74 crystals, none a known magnet or with a U, 83 quadrupole couplings lay typically 10% from the measured ones, but small ones can be far off, and in four salts with nearly degenerate d orbitals Fe's Mössbauer splittings were mostly 1.6 to 3 times too large."}, "notes": ["The gradients are for atoms at rest. Vzz is the tensor's principal value of largest size. A coupling is the size of eQVzz/h, for the isotope's tabulated quadrupole moment Q (Stone, IAEA, INDC(NDS)-0833, 2021). A site's number counts its element's sites in the structure's order.", "Spin–orbit coupling is left out, which can move the gradients at and beside Sn. In our tests it moved some heavy elements' by next to nothing, and Bi's in Bi₂Se₃ by over half.", "The gradients are those of the magnetic state, whose order, uneven filling of the orbitals or slight distortion can give a site a gradient or an asymmetry that the structure's symmetry forbids. Where it makes a site's atoms differ, the largest is given. An NQR line leaves out the hyperfine field of that order, which would split it.", "The remaining notes are on the crystal's structure and ground state.", "r²SCAN can give a metal moments that are too large, or that the real one lacks, and can choose the wrong order."], "caution": "Some of these results are doubtful; see the notes after them.", "values": {"sites": {"Mg": {"Vzz_1e21_V_per_m2": -0.71, "asymmetry": 0.72, "isotope": "25Mg", "quadrupole_coupling_size_MHz": 3.4, "highest_NQR_line_MHz": 0.942}, "Mn": {"Vzz_1e21_V_per_m2": 1.5, "asymmetry": 0.01, "Vzz_axis": "towards a neighbouring S", "isotope": "55Mn", "quadrupole_coupling_size_MHz": 12.0, "highest_NQR_line_MHz": 3.6}, "Sn": {"Vzz_1e21_V_per_m2": -7.97, "asymmetry": 0.21}, "S1": {"Vzz_1e21_V_per_m2": 9.46, "asymmetry": 0.27, "isotope": "33S", "quadrupole_coupling_size_MHz": 15.9, "highest_NQR_line_MHz": 8.03}, "S2": {"Vzz_1e21_V_per_m2": -7.27, "asymmetry": 0.45, "isotope": "33S", "quadrupole_coupling_size_MHz": 12.2, "highest_NQR_line_MHz": 6.3}}}, "structure": {"cell": {"a": 7.475, "b": 7.615, "c": 10.586}, "sites": [["Mg", "4e", 0, 0.25, 0.6424], ["Mn", "4c", 0.25, 0.25, 0.25], ["Sn", "4a", 0, 0, 0], ["S", "8h", 0, 0.0211, 0.2375], ["S", "8i", 0.2387, 0.25, 0.0049]], "relaxed_in": "r²SCAN", "starting_structure": "a calculated one from the Alexandria database"}, "ground_state": {"method": "r²SCAN", "program": "dft", "energy_above_hull_meV_per_atom": 37, "magnetic_order": "antiferromagnetic"}, "notes_on_the_results": {"notes": ["At Mn, a coarser mesh of k-points changes the gradient by 5%.", "Among the atoms of Mn, Vzz lies along 2 different directions.", "By Löwdin's projections, Mn's d orbitals hold 5.32 electrons, and dxy + dx²−y² − (dxz + dyz)/2 − dz² is +0.02, with z along the axis of Vzz. These counts move charge from anions to cations, so they compare only between sites with like neighbours, and to about 0.03 electron. A positive imbalance makes Vzz more positive, but uneven p orbitals, which aren't counted, often outweigh it.", "At Mg, Sn, S1 and S2, a coarser mesh of k-points may change the gradient by up to a quarter, or by 0.04 × 10²¹ V/m² where it is small.", "The remaining notes are on the crystal's structure and ground state.", "The ground state's bands, in r²SCAN, touch or overlap only slightly, and that functional can close a real gap."]}, "run_times": {"this_property": ["r²SCAN single point with electric field gradients, 2 runs (28 atoms, spin-polarised): 23 s (96 k-points) and 36 s (200 k-points) on 16 vCPUs (AMD EPYC).", "r²SCAN single point (28 atoms, 150 k-points, spin-polarised): 65 s on 16 vCPUs (AMD EPYC).", "Together these used 33 vCPU-minutes."]}}